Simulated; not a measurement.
{"formula": "SiP", "space_group": "C2/m", "property": "spin–orbit splittings at the band edges", "method": {"name": "r²SCAN with spin–orbit coupling", "program": "dft", "known_error": "In our tests on 11 semiconductors with no atom heavier than tellurium, r²SCAN's split-off energies were typically 5% under the measured ones (in Carrier and Wei, arXiv:cond-mat/0403409), while its gaps are usually too narrow, and its spin splittings have had only one test against measurement (Sakano et al., arXiv:1205.3005)."}, "notes": ["The bands, and so the gap, were made self-consistent with spin–orbit coupling, with no atom moved.", "The crystal has an inversion, which with time reversal keeps every level twofold, so no band's spins are split.", "Coordinates of k are in the reciprocal axes of the conventional cell.", "The remaining notes are on the crystal's structure and ground state.", "The gap in r²SCAN+rVV10 is typically 20 to 30% too narrow, by our tests."], "structure": {"cell": {"a": 15.845, "b": 3.523, "c": 9.346, "beta": 107.67}, "sites": [["Si", "4i", 0.0686, 0, 0.0941], ["Si", "4i", 0.2597, 0, 0.7059], ["Si", "4i", 0.3676, 0, 0.5818], ["P", "4i", 0.0427, 0, 0.3226], ["P", "4i", 0.3342, 0, 0.3289], ["P", "4i", 0.3501, 0, 0.9458]], "relaxed_in": "r²SCAN+rVV10", "starting_structure": "a calculated one from the Alexandria database"}, "values": {"r²SCAN_gap_without_the_coupling_eV": 1.21, "r²SCAN_gap_with_the_coupling_eV": 1.21, "valence_top_at": "near k = (0.98, 0.06, 0)", "conduction_bottom_at": "near k = (0.19, 0.35, 0.46)", "valence_spin_splitting_meV": 0, "valence_spin_splitting_coefficient_α_eV_Å": 0, "conduction_spin_splitting_meV": 0, "conduction_spin_splitting_coefficient_α_eV_Å": 0}, "measured": ["Measured on SiP (Cmc21): band gap 1.71 eV."], "ground_state": {"method": "r²SCAN+rVV10", "program": "dft", "energy_above_hull_meV_per_atom": 0, "magnetic_order": "none"}, "notes_on_the_results": {"notes": ["Without the coupling, neither edge is a threefold level that lies clear of the other bands, so no split-off energy is given."]}, "run_times": {"this_property": ["r²SCAN single point, 2 runs (12 atoms): 8 s (60 k-points) and 9 s (180 k-points) on 4 vCPUs (AMD EPYC).", "r²SCAN single point with band energies (12 atoms, 60 k-points, bands at 100 k-points): 8 s on 16 vCPUs (AMD EPYC).", "r²SCAN single point with band energies, 2 runs (12 atoms, 60 k-points): 8 s (bands at 10 k-points) and 15 s (bands at 55 k-points) on 4 vCPUs (AMD EPYC).", "r²SCAN+SOC single point with band energies (12 atoms, 60 k-points, with a search for the band edges over many further k-points): 13 s on 16 vCPUs (AMD EPYC).", "Together these used 8.3 vCPU-minutes."]}}